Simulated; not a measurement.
{"formula": "K2AmP4O12", "space_group": "I-4", "property": "refractive index and optical absorption", "method": {"name": "r²SCAN by independent particles, moved to HSE06's gap, without excitons, local fields, phonons or spin–orbit coupling", "program": "dft", "known_error": "In our test on PbTe, whose gap spin–orbit coupling nearly closes, this method falsely made it a solar cell of 28% efficiency."}, "notes": ["Spin–orbit coupling, which is left out, splits a partly filled f shell, and may change the gap and this spectrum markedly.", "The onsets share the error of HSE06's gap. We have no test on such magnets, and in our tests on four magnetic dioxides of actinides HSE06 missed the measured gap by 0.3 eV on average.", "The remaining notes are on the crystal's structure and ground state.", "Nearly all the compounds of Am from which the hull is built are copies of like elements' compounds, so a missing competing phase is likelier than usual.", "A partly filled 5f shell has several states in r²SCAN, and a calculation can end in one that is up to 0.1 eV per atom above the lowest, with another gap and another ranking of the magnetic orders. In our tests against measurement, r²SCAN bound trivalent americium too weakly, by about 0.8 eV for each Am atom, and tetravalent by 0.4. So it can make americium divalent where it really isn't.", "The ground state's moments on americium are the spins alone, without the orbital moments that spin–orbit coupling brings. In trivalent americium, the usual kind, the orbital moment cancels the spin, so americium may really have no moment.", "r²SCAN puts the filled 5f levels of americium too high and the empty ones too low, so the real gap may be much wider than r²SCAN's, as it was by 1.5 to 2 eV in our tests of three dioxides.", "The ground state's two gaps alone don't show whether spin–orbit coupling has inverted the bands.", "With spin–orbit coupling a gap in r²SCAN is usually too narrow, unless the bands are inverted, so it needn't be nearer the real one than the gap without.", "r²SCAN can choose the wrong magnetic order, or give one to a crystal that really has none."], "caution": "Some of these results are doubtful; see the notes after them.", "structure": {"cell": {"a": 7.423, "c": 10.235}, "sites": [["K", "4e", 0, 0, 0.1734], ["Am", "2c", 0, 0.5, 0.25], ["P", "8g", 0.1574, 0.221, 0.5344], ["O", "8g", 0.0554, 0.8036, 0.5638], ["O", "8g", 0.1108, 0.6927, 0.0396], ["O", "8g", 0.1905, 0.7547, 0.3364]], "relaxed_in": "r²SCAN", "starting_structure": "a guess, made by putting other elements into another crystal's structure, with its cell estimated from like compounds, by learned potentials and a fit to DFT's volumes"}, "values": {"refractive_index_at_long_wavelengths": 1.61, "electronic_permittivity": 2.61, "refractive_index_at_589_nm": 1.65, "refractive_index_at_589_nm_by_polarisation": {"across c": 1.64, "along c": 1.66}, "birefringence_at_long_wavelengths": 0.011, "birefringence_at_589_nm": 0.017, "abbe_number": null, "onset_of_direct_absorption_at_1_per_μm_eV": 3.53, "onset_above_band_gap_eV": 1.5, "onset_of_direct_absorption_at_10_per_μm_eV": 3.72, "direct_absorption_at_589_nm_per_μm": 0.044, "efficiency_of_an_ideal_solar_cell_0.5_μm_thick_by_direct_absorption_percent": 4.6}, "ground_state": {"method": "r²SCAN", "program": "dft", "energy_above_hull_meV_per_atom": 42, "magnetic_order": "ferromagnetic", "kind_of_order_is_decided_in_this_method": false}, "notes_on_the_results": {"notes": ["Spin–orbit coupling takes much of r²SCAN's gap, so this spectrum, which lacks it, may be far from the real one.", "Every transition is moved up by 1.35 eV, which makes the least direct gap 2.03 eV, as in HSE06. That is also its band gap.", "The transition across r²SCAN's least direct gap, at Γ, is forbidden or nearly so: its Kane energy 2|p|²/m is under 0.01 eV. No transition at that point up to 3.0 eV higher has a mean Kane energy of 1 eV.", "Direct absorption that is under 1 per μm, but can still matter in a thick piece, begins at the least direct gap of 2.03 eV.", "The polarisations' onsets lie close together: their spread, from where one reaches 1 per μm to where all do, is 0.08 eV.", "Up to 9 eV, the mean ε₂, smoothed by 0.1 eV, has peaks of 0.95 at 3.8 eV, 0.64 at 4.6 eV and 0.35 at 5.9 eV.", "Light of 589 nm lies above the direct gap, so the index there is the real part of a complex one, which we haven't tested and which can change fast with the wavelength. The mean index rises by 0.0193 from 656 to 486 nm, for an Abbe number of 33.5, which doesn't count, since the crystal absorbs at or near those wavelengths.", "Sunlight (AM1.5G) offers 13.9 mA/cm² above the band gap of 2.03 eV, of which a film 500 nm thick on a mirror, with no reflection at its front, absorbs 2.9. With only the radiative loss of a perfect absorber with that gap, a film's efficiency would be 4.6%. That is as uncertain as the absorption near the edge.", "The shift exceeds the gap that it corrects, so the strength of the absorption near the edge is uncertain. Where that absorption is strong, the index is uncertain too, even at long wavelengths. In a magnet one shift for all transitions is crude, and those within an ion's own shell, which colour many such crystals, are missing. With Am, spin–orbit coupling could lower the edge by anything from almost nothing to about 1.2 eV, and no value from this spectrum is corrected for that. If p, d or f levels of Am form a band edge, spin–orbit coupling mixes them, which can brighten a weak or forbidden transition, though not one that parity forbids. r²SCAN misplaces the f levels of Am, so the transitions from or to them are unreliable.", "The remaining notes are on the crystal's structure and ground state.", "The magnetic order is undecided, since the lowest states are too close to rank with confidence. The spins lie 7.3 Å or more apart and hardly couple, so they would be paramagnetic at all but the lowest temperatures.", "The gap depends on the order: in r²SCAN and on the same k-points, another state, with opposed spins and no net moment, has a gap that is 0.05 eV wider."]}, "run_times": {"this_property": ["HSE06 single point with band energies (19 atoms, 3×3×3 k-mesh, bands at 4 k-points, spin-polarised): 1.8 min on 16 vCPUs (Intel Xeon).", "PBEsol+U single point (19 atoms, 2×2×2 k-mesh, spin-polarised): 12 s on 4 vCPUs (Intel Xeon).", "HSE06 single point (19 atoms, 3×3×3 k-mesh, spin-polarised): 68 s on 16 vCPUs (Intel Xeon).", "r²SCAN single point with independent-particle optics, 2 runs (19 atoms, 128 k-points, spin-polarised): 35 s (1 k-point for the optics, 37 empty bands) and 2.1 min (72 empty bands, k·p interpolation between the k-points) on 16 vCPUs.", "Together these used 92 vCPU-minutes."]}}